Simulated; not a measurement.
{"formula": "Na2PtF6", "space_group": "P321", "property": "orbital make-up of the electronic states", "method": {"name": "r²SCAN, with Löwdin's projections of the states", "program": "our DFT code", "known_error": "In our tests on 61 crystals, our DFT code and VASP agreed within 0.05 eV on a centre and 1 point on a share nine times in ten, but another choice of orbitals often changes a share by 10 to 60% of itself, and typically moves a centre by 0.1 eV, or by 0.3 for an early metal's d and 0.7 for a metal's p."}, "notes": ["Our DFT code projects the states on free atoms' orbitals, made orthogonal by Löwdin's method, and our own script averages over energy, so counts and shares are approximate.", "A shell's centre is the mean energy of the middle 80% of its filled states, over all its element's atoms, and its marks are the means around their 10% and 90% points. Its count includes its share of the bonds, so a formally empty shell has one too.", "What a shell has below the lowest energy that is counted, as in the 2s bands of N, O and F, is left out, so its count can be short.", "Energies are from the valence-band top, and states are counted down to −12 eV. A shell may have gaps between its marks, so its centre is a mean and needn't be a level. Weight in a distant band can pull a mark far out, and the centre too.", "The shares of the highest filled and the lowest empty state are means over any states that are degenerate with them. Those within 0.3 eV can differ, since a flatter band nearby can outweigh that state.", "The rest of the states lies in shells that aren't named, such as most elements' outer s, or in no orbital, as between the atoms. Most metals' empty p shells aren't projected on, so their neighbours' counts and shares take in part of that weight.", "These states are calculated without spin–orbit coupling, which would split Pt 5d.", "The remaining notes are on the crystal's structure and ground state.", "In our tests on compounds of Rh, Ir, Pd, Pt or Au with oxygen or a halogen, the gap in r²SCAN was typically 30 to 50% narrower than HSE06's, which may itself be too wide.", "With spin–orbit coupling a gap in r²SCAN is usually too narrow, so it needn't be nearer the real one than the gap without."], "values": {"filled_shells": {"Pt 5d": {"electrons_per_atom": 7.4, "centre_eV": -3.1, "lower_mark_eV": -6.2, "upper_mark_eV": -0.1}, "F 2p": {"electrons_per_atom": 5.6, "centre_eV": -3.33, "lower_mark_eV": -5.7, "upper_mark_eV": -1.5}}, "shares_within_0.3_eV_of_the_valence_band_top_percent": {"Pt 5d": 54, "F 2p": 44, "the rest": 2}, "shares_within_0.3_eV_of_the_conduction_band_bottom_percent": {"Pt 5d": 56, "F 2p": 39, "the rest": 5}, "shares_of_the_highest_filled_state_percent": {"Pt 5d": 52, "F 2p": 47, "the rest": 1}, "shares_of_the_lowest_empty_state_percent": {"Pt 5d": 56, "F 2p": 37, "the rest": 7}}, "structure": {"cell": {"a": 9.301, "c": 5.11}, "sites": [["Na", "3e", 0.3676, 0, 0], ["Na", "3f", 0.7014, 0, 0.5], ["Pt", "1a", 0, 0, 0], ["Pt", "2d", "1/3", "2/3", 0.4967], ["F", "6g", 0.095, 0.2016, 0.2086], ["F", "6g", 0.1348, 0.5849, 0.2821], ["F", "6g", 0.2208, 0.4671, 0.7107]], "relaxed_in": "r²SCAN", "starting_structure": "a calculated one from the Materials Project"}, "ground_state": {"method": "r²SCAN", "program": "our DFT code", "energy_above_hull_meV_per_atom": 0, "magnetic_order": "none"}, "run_times": {"this_property": ["Our DFT code, r²SCAN single point with density of states (27 atoms, 45 k-points, 539-point k-mesh for the density of states): 49 s on 16 vCPUs (AMD EPYC)."]}}